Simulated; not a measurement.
{"formula": "Tl3PbBr5", "space_group": "P2_12_12_1", "property": "Bader charges", "method": {"name": "r²SCAN+rVV10, with Bader's analysis of the density", "program": "our DFT code", "known_error": "In our tests on over 100 crystals, our DFT code's and VASP's mean charges of an element differed by 0.01 e in the median, and by about 0.3 e at most, in perchlorates, where our DFT code's match a calculation with all the electrons."}, "notes": ["A Bader charge is not an oxidation state: in a salt it's usually smaller, and in an alloy it also counts how the atoms share the space.", "Our own script averages the atoms' charges, and gives any maximum of the density on a bond between two like atoms of a non-metal or metalloid to those atoms.", "The values leave out spin–orbit coupling.", "The remaining notes are on the crystal's structure and ground state.", "Without spin–orbit coupling, the gap in r²SCAN+rVV10 of a halide of Tl or Pb is typically about 10% too narrow.", "With spin–orbit coupling a gap in r²SCAN+rVV10 is usually too narrow, so it needn't be nearer the real one than the gap without."], "caution": "The crystal's structure or ground state is in some doubt; see the notes after the results.", "structure": {"cell": {"a": 8.441, "b": 9.02, "c": 15.251}, "sites": [["Tl", "4a", 0.0618, 0.0926, 0.2878], ["Tl", "4a", 0.0811, 0.1694, 0.9782], ["Tl", "4a", 0.2204, 0.705, 0.054], ["Pb", "4a", 0.0723, 0.5394, 0.7948], ["Br", "4a", 0.0821, 0.9985, 0.521], ["Br", "4a", 0.0816, 0.8518, 0.8665], ["Br", "4a", 0.1031, 0.4445, 0.3897], ["Br", "4a", 0.2287, 0.2107, 0.7756], ["Br", "4a", 0.2381, 0.3416, 0.1505]], "relaxed_in": "r²SCAN+rVV10", "starting_structure": "a measured one from the Crystallography Open Database"}, "values": {"mean_charges_e": {"Tl": 0.68, "Pb": 1.2, "Br": -0.65}, "mean_basin_volumes_Å3": {"Tl": 30.1, "Pb": 25.1, "Br": 35.0}}, "ground_state": {"method": "r²SCAN+rVV10", "program": "our DFT code", "energy_above_hull_meV_per_atom": 0, "magnetic_order": "none"}, "notes_on_the_results": {"notes": ["The remaining notes are on the crystal's structure and ground state.", "The ground state's band edges weren't searched for again with spin–orbit coupling, so its gap with that may be too wide."]}, "run_times": {"this_property": ["Our DFT code, r²SCAN+rVV10 single point with Bader charges (36 atoms, 36 k-points): 53 s on 16 vCPUs (AMD EPYC)."]}}